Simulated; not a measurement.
{"formula": "Np3CmO8", "space_group": "P-1", "property": "Bader charges", "method": {"name": "r²SCAN+U (U = 1 eV on Np), with Bader's analysis of the density", "program": "our DFT code", "known_error": "In our tests on over 100 crystals, our DFT code's and VASP's mean charges of an element differed by 0.01 e in the median, and by about 0.3 e at most, in perchlorates, where our DFT code's match a calculation with all the electrons."}, "notes": ["Sites are numbered by element in the order of the structure's list, and are given only where an element's atoms differ by 0.05 e or more.", "A Bader charge is not an oxidation state: in a salt it's usually smaller, and in an alloy it also counts how the atoms share the space.", "Our own script averages the atoms' charges, and gives any maximum of the density on a bond between two like atoms of a non-metal or metalloid to those atoms.", "The values leave out spin–orbit coupling.", "The remaining notes are on the crystal's structure and ground state.", "Nearly all the compounds of Cm from which the hull is built are copies of like elements' compounds, so a missing competing phase is likelier than usual.", "The ground state's moments on neptunium are the spins alone, without the orbital moments that spin–orbit coupling brings. The real moments on neptunium, and their order, may be quite different, or they may vanish.", "The ground state's two gaps alone don't show whether spin–orbit coupling has inverted the bands.", "With spin–orbit coupling a gap in r²SCAN+U is usually too narrow, unless the bands are inverted, so it needn't be nearer the real one than the gap without.", "r²SCAN+U can choose the wrong magnetic order, or give one to a crystal that really has none.", "With a U, an order of the f orbitals can distort a crystal far more than it really does."], "values": {"mean_charges_e": {"Np": 2.62, "Cm": 2.17, "O": -1.25}, "charges_of_unlike_sites_e": {"Np1": 2.58, "Np2": 2.57, "Np3": 2.56, "Np4": 2.73, "O1": -1.31, "O2": -1.28, "O3": -1.23, "O4": -1.22, "O5": -1.24, "O6": -1.26, "O7": -1.27, "O8": -1.23}, "mean_basin_volumes_Å3": {"Np": 15.3, "Cm": 16.4, "O": 12.3}}, "structure": {"cell": {"a": 3.864, "b": 6.771, "c": 12.53, "alpha": 100.96, "beta": 90.44, "gamma": 90.95}, "sites": [["Np", "1a", 0, 0, 0], ["Np", "1e", 0.5, 0.5, 0], ["Np", "2i", 0.0011, 0.2486, 0.7497], ["Np", "2i", 0.4949, 0.7508, 0.7506], ["Cm", "1f", 0.5, 0, 0.5], ["Cm", "1g", 0, 0.5, 0.5], ["O", "2i", 0.002, 0.8033, 0.4291], ["O", "2i", 0.0077, 0.3074, 0.943], ["O", "2i", 0.0158, 0.0671, 0.1872], ["O", "2i", 0.0173, 0.5742, 0.7021], ["O", "2i", 0.4866, 0.8158, 0.9319], ["O", "2i", 0.4878, 0.5573, 0.1843], ["O", "2i", 0.4888, 0.0614, 0.7007], ["O", "2i", 0.4887, 0.3095, 0.4212]], "relaxed_in": "r²SCAN+U (U = 1 eV on Np)", "starting_structure": "a guess, made by putting other elements into another crystal's structure, with its cell estimated from like compounds, by learned potentials and a fit to DFT's volumes"}, "ground_state": {"method": "r²SCAN+U", "program": "our DFT code", "energy_above_hull_meV_per_atom": 15, "magnetic_order": "ferromagnetic"}, "notes_on_the_results": {"notes": ["The remaining notes are on the crystal's structure and ground state.", "The crystal's relaxation began in space group R-3m with 12 atoms in the primitive cell, and didn't keep that symmetry."]}, "run_times": {"this_property": ["Our DFT code, r²SCAN+U single point with Bader charges (24 atoms, 384 k-points, spin-polarised): 9.6 min on 16 vCPUs (AMD EPYC)."]}}